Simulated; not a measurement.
{"formula": "NiSnOS", "space_group": "P-1", "property": "effective masses", "method": {"name": "r²SCAN without spin–orbit coupling or phonons, as the bare bands' conductivity masses, averaged over each edge's carriers at 300 K", "program": "The DFT code and BoltzTraP2 26.3.1", "known_error": "We have no test on magnets, whose masses depend strongly on the functional."}, "notes": ["A carrier's mass is the harmonic mean over directions.", "The distance to the next band is the least at one k-point, among the states within 0.1 eV of the edge.", "The moments are held in their order, which a real crystal may have lost at 300 K. Another order, even of nearly the same energy, can halve or double a heavy mass.", "The remaining notes are on the crystal's structure and ground state.", "r²SCAN can choose the wrong magnetic order, or give one to a crystal that really has none."], "caution": "Some of these results are doubtful; see the notes after them.", "structure": {"cell": {"a": 4.623, "b": 4.908, "c": 6.314, "alpha": 69.44, "beta": 89.71, "gamma": 89.98}, "sites": [["Ni", "2i", 0.2494, 0.2666, 0.4625], ["Sn", "2i", 0.2879, 0.7869, 0.906], ["O", "2i", 0.2678, 0.3668, 0.1297], ["S", "2i", 0.2471, 0.7318, 0.504]], "relaxed_in": "r²SCAN", "starting_structure": "a calculated one from the Open Quantum Materials Database"}, "values": {"electron_mass_mₑ": 1.1, "electron_masses_by_direction_mₑ": {"at 10° from [1−10]": 0.71, "at 12° from [110]": 0.91, "at 15° from the normal to the ab plane": 3.9}, "electron_density_of_states_mass_mₑ": 2.0, "effective_density_of_conduction_states_at_300_K_per_cm3": 7e+19, "distance_to_the_next_conduction_band_of_its_spin_eV": 0.01, "hole_mass_mₑ": 0.97, "hole_masses_by_direction_mₑ": {"at 26° from [110]": 0.55, "at 10° from [1−1−1]": 0.99, "at 16° from [01−1]": 3.8}, "hole_density_of_states_mass_mₑ": 2.9, "effective_density_of_valence_states_at_300_K_per_cm3": 1.2e+20, "distance_to_the_next_valence_band_of_its_spin_eV": 0.29}, "ground_state": {"method": "r²SCAN", "program": "dft", "energy_above_hull_meV_per_atom": 247, "magnetic_order": "antiferromagnetic"}, "notes_on_the_results": {"notes": ["The gap of these bands, 0.63 eV, is well under HSE06's, 1.59, but HSE06 can overstate the gaps of such compounds, so either may be the nearer.", "The magnetic cell is twice as large as the crystal's primitive cell. That folds the bands, so the next band can be the same one, brought from another wavevector.", "The remaining notes are on the crystal's structure and ground state.", "The crystal's relaxation began in space group P4/nmm with 8 atoms in the primitive cell, and didn't keep that symmetry.", "Without a U, the gap in r²SCAN of a compound with moments on an open d shell can be several times too narrow."]}, "run_times": {"this_property": ["r²SCAN single point with band energies, 2 runs (16 atoms, 144 k-points, spin-polarised): 51 s (bands at 2 k-points) and 2.3 min (bands at 106 k-points) on 4 vCPUs (Intel Xeon).", "r²SCAN single point with band energies, 4 runs (16 atoms, 144 k-points, spin-polarised): from 42 s (bands at 270 k-points) to 2.5 min (bands at 296 k-points) on 16 vCPUs (Intel Xeon), summing to 5.4 min.", "BoltzTraP2, band interpolation and Boltzmann transport (16 atoms, 10 bands, 632 irreducible k-points): 13 s on 4 vCPUs (AMD EPYC).", "Together these used 1.7 vCPU-hours."]}}